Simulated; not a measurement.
{"material": "HfO2 with In on 6.25% of the cation sites and compensating vacancies on 1.56% of the O sites, as a (111) film at 0% biaxial strain", "wanted": "its permittivity, stiffness and piezoelectric constants", "series": ["HfO2 with 2 X on cation sites and 1 anion vacancy, in a cell of 32 formula units, as a (111) film at 0% strain: the element X changes", "Fluorite oxides with 2 In on cation sites and 1 anion vacancy, in a cell of 32 formula units, as a (111) film at 0% strain: the host changes", "HfO2 with 2 In on cation sites and 1 anion vacancy, in a cell of 32 formula units, as a (111) film: the strain changes"], "method": "Plane-wave PAW DFT in our DFT code, at 0 K, in a neutral periodic cell of 32 formula units, Hf30In2O63, with a smooth cutoff centred at 570 eV (510 in HSE06). Structures were searched with the learned potential PET-MAD, and relaxed on the forces of r²SCAN+rVV10. The cations are in one fixed quasi-random arrangement. Vacancies and guest anions are on the lowest sites that a search of each stress-free phase found. The search for the tetragonal phase leans against forms in which Hf and Zr lose their eighth bond, so such a form can lie lower. The film is a bulk cell with no surfaces, whose plane is held at this strain from the same composition's stress-free polar phase (positive is tensile). It can stretch and shear out of that plane. The other phases are clamped to that plane, each in the lowest of the orientations that fit it best. One that wasn't found may last in an orientation that fits less well. Values in r²SCAN, PBEsol and LDA are each relaxed again in that functional, on its own lattice. Gaps are between the last filled and the first empty level on four k-points that include Γ, after a search for lower electronic states, and HSE06's are on the r²SCAN+rVV10 structures. Optical permittivities and Born charges are by perturbation theory, on k-points that our DFT code refines. The ions' harmonic response, the stiffness and the Berry phases are by finite differences on the k-point (¼, ¼, ¼).", "definitions": "Permittivities are relative and at fixed strain, stiffnesses are at fixed field, and piezoelectric constants are the proper ones. All are those of one domain, with no part from moving walls, hopping defects or a change of phase. Axes 1, 2 and 3 are x, y and z, which lie along or near each cell's a, b and c. In the polar phase a is the long axis, and c points along the polarisation as counted from the fluorite structure. The tetragonal phase has a cell like the fluorite's, and its fourfold axis is that of its largest shift, which is usually a. d33f is along the normal of the film, with the plane across it clamped. A mean is a third of the trace. Stiffnesses are the slopes of the stress in the strained state, and C13 is that of σ3. The effective polar frequency is that at which one vibration with all the Born charges' strength would give the ions' part of the permittivity. The shifts are means along axis 3, for a field or a strain along it, and linearity is tested only there. Coordinations are Hoppe's effective ones.", "known_errors": ["Mean errors of r²SCAN+rVV10 against measurements at room temperature, with marks that were set beforehand: monoclinic and polar fluorites' static permittivity, 17% on 4 values (mark 25%); bulk yttria-stabilised zirconia's static permittivity, 21% on 4 values (mark 20%) and 44% on 1 change with doping, which misses; doped tetragonal and cubic films' static permittivity, 41% on 6 values (mark 25%), which misses; yttria-stabilised zirconia's optical permittivity, 9% on 1 value (mark 10%).", "For HfO2 and its alloys alone, the sizes were off by these amounts: static permittivity −31 to +145% (8 values).", "For ZrO2 and its alloys alone, the sizes were off by these amounts: static permittivity −11 to +27% (6 values); optical permittivity +9% (1 value).", "Laboratories differ by up to about half on these permittivities. Stiffnesses, piezoelectric constants, strained films and uncompensated vacancies weren't checked against measurements.", "Against denser k-meshes, in one or two doped cells, the semilocal permittivities, stiffnesses and e33 moved by 0.2% at most, and the shears' e by under 2%, but the one k-point splits tetragonal HfO2's two equal principal values by up to 6%.", "In 16 polar cells VASP, along our DFT code's patterns of shifts, differed on average by 2.9% in the ions' part of ε33, 3.7% in e33 and 0.6% in C33.", "In 3 doped hafnias, the standard deviation between two or three quasi-random arrangements was 0 to 2% in the monoclinic phase's mean static permittivity, 1 to 5% in the polar one's, 18 to 39% in the tetragonal one's and 7 to 43% in e33.", "In 5 doped zirconias, the standard deviation between two or three quasi-random arrangements was 0 to 1% in the monoclinic phase's mean static permittivity, 1 to 10% in the polar one's, 2 to 7% in the tetragonal one's and 3 to 32% in e33."], "doubts": ["Some of these results are doubtful; see the notes after them."], "phases": {"polar orthorhombic (Pca2₁)": {"mean_static_permittivity": {"r²SCAN+rVV10": 20.6, "r²SCAN": 21.3, "PBEsol": 22.0, "LDA": 20.8}, "static_permittivity_normal_to_the_film": {"r²SCAN+rVV10": 20.5, "r²SCAN": 21.1, "PBEsol": 21.8, "LDA": 20.7}, "static_permittivity_11_22_33": {"r²SCAN+rVV10": [18.4, 22.0, 21.6], "r²SCAN": [18.8, 22.8, 22.3], "PBEsol": [19.6, 23.8, 22.6], "LDA": [18.7, 22.6, 21.3]}, "mean_optical_permittivity": {"r²SCAN+rVV10": 4.69, "r²SCAN": 4.67, "PBEsol": 5.1, "LDA": 5.12}, "e33_C_per_m2": {"r²SCAN+rVV10": -1.22, "r²SCAN": -1.13, "PBEsol": -1.18, "LDA": -1.3}, "e31_C_per_m2": {"r²SCAN+rVV10": -1.42, "r²SCAN": -1.68, "PBEsol": -1.42, "LDA": -1.15}, "e32_C_per_m2": {"r²SCAN+rVV10": -1.25, "r²SCAN": -1.25, "PBEsol": -1.21, "LDA": -1.18}, "e15_C_per_m2": {"r²SCAN+rVV10": -0.15, "r²SCAN": -0.21, "PBEsol": -0.15, "LDA": -0.08}, "e24_C_per_m2": {"r²SCAN+rVV10": 0.59, "r²SCAN": 0.58, "PBEsol": 0.63, "LDA": 0.66}, "d33f_pm_per_V": {"r²SCAN+rVV10": -1.64, "r²SCAN": -1.9, "PBEsol": -1.66, "LDA": -1.31}, "C11_C22_C33_GPa": {"r²SCAN+rVV10": [390, 404, 404], "r²SCAN": [367, 401, 405], "PBEsol": [370, 384, 385], "LDA": [407, 403, 401]}, "C23_C13_C12_GPa": {"r²SCAN+rVV10": [135, 120, 154], "r²SCAN": [133, 111, 144], "PBEsol": [131, 117, 148], "LDA": [141, 134, 167]}, "C44_C55_C66_GPa": {"r²SCAN+rVV10": [92, 89, 125], "r²SCAN": [90, 84, 120], "PBEsol": [85, 83, 117], "LDA": [90, 91, 126]}, "gap_eV": {"r²SCAN+rVV10": 3.94, "r²SCAN": 4.01, "PBEsol": 3.5, "LDA": 3.48, "HSE06": 5.07}, "lattice_constants_A": {"r²SCAN+rVV10": [5.239, 5.028, 5.059], "r²SCAN": [5.255, 5.04, 5.074], "PBEsol": [5.238, 5.028, 5.058], "LDA": [5.191, 4.987, 5.013]}, "what_explains_them_in_r²SCAN+rVV10": {"volume_per_cation_site_A3": 33.31, "density_g_per_cm3": 10.269, "by_element": {"In": {"coordination": 6.1, "bond_A": 2.18, "bader_charge_e": 2.01, "mean_born_charge_e": 3.61, "shift_against_O_pm_per_MV_per_cm": 0.8, "shift_against_O_pm_per_percent_of_strain": -1.14}, "Hf": {"coordination": 6.7, "bond_A": 2.129, "bader_charge_e": 2.73, "mean_born_charge_e": 5.17, "shift_against_O_pm_per_MV_per_cm": 0.69, "shift_against_O_pm_per_percent_of_strain": -0.92}, "O": {"coordination": 3.4, "bond_A": 2.131, "bader_charge_e": -1.36, "mean_born_charge_e": -2.58}}, "mean_stress_in_the_plane_GPa": 0.2, "anions'_mean_polar_shift_A": 0.268, "vacancies'_and_guest_anions'_sites": [{"what": "anion vacancy", "bonded_sites": ["Hf", "Hf", "In"], "nearest_dopant_A": 2.2}], "effective_polar_frequency_per_cm": 308, "ions'_part_of_the_permittivity_33": {"linear": 16.9, "between fields of ±1 MV/cm": 16.9}, "with_the_ions_clamped": {"e33_C_per_m2": 0.58, "C33_GPa": 450}, "ions'_part_of_e33_C_per_m2": {"linear": -1.8, "between strains of ±0.5%": -1.8}}}, "tetragonal (P4₂/nmc)": {"orientation": "It has its fourfold axis at about 55° to the film's normal.", "mean_static_permittivity": {"r²SCAN+rVV10": 29.6, "r²SCAN": 30.4, "PBEsol": 30.8, "LDA": 29.1}, "static_permittivity_normal_to_the_film": {"r²SCAN+rVV10": 31.0, "r²SCAN": 32.1, "PBEsol": 32.3, "LDA": 30.0}, "static_permittivity's_principal_values": {"r²SCAN+rVV10": [19.0, 32.5, 37.1], "r²SCAN": [18.8, 34.0, 38.3], "PBEsol": [20.2, 34.0, 38.2], "LDA": [20.3, 31.4, 35.5]}, "mean_optical_permittivity": {"r²SCAN+rVV10": 4.7, "r²SCAN": 4.67, "PBEsol": 5.11, "LDA": 5.14}, "gap_eV": {"r²SCAN+rVV10": 4.05, "r²SCAN": 4.07, "PBEsol": 3.51, "LDA": 3.55, "HSE06": 5.14}, "lattice_constants_A": {"r²SCAN+rVV10": [5.184, 5.052, 5.072], "r²SCAN": [5.206, 5.064, 5.086], "PBEsol": [5.18, 5.052, 5.073], "LDA": [5.125, 5.01, 5.03]}, "share_of_Hf_and_Zr_with_eight_bonds_of_those_that_vacancies_allow": {"r²SCAN+rVV10": 0.53, "r²SCAN": 0.53, "PBEsol": 0.53, "LDA": 0.53}, "what_explains_them_in_r²SCAN+rVV10": {"angles_deg": [89.6, 90.4, 90.3], "volume_per_cation_site_A3": 33.2, "density_g_per_cm3": 10.303, "by_element": {"In": {"coordination": 6.1, "bond_A": 2.186, "bader_charge_e": 2.0, "mean_born_charge_e": 3.53, "shift_against_O_pm_per_MV_per_cm": 1.13}, "Hf": {"coordination": 6.7, "bond_A": 2.135, "bader_charge_e": 2.73, "mean_born_charge_e": 5.2, "shift_against_O_pm_per_MV_per_cm": 1.2}, "O": {"coordination": 3.4, "bond_A": 2.137, "bader_charge_e": -1.37, "mean_born_charge_e": -2.59}}, "mean_stress_in_the_plane_GPa": -0.5, "anions'_mean_tetragonal_shift_along_a_b_c_A": [0.27, 0.0, 0.01], "vacancies'_and_guest_anions'_sites": [{"what": "anion vacancy", "bonded_sites": ["Hf", "Hf", "Hf", "In"], "nearest_dopant_A": 2.1}], "effective_polar_frequency_per_cm": 247, "ions'_part_of_the_permittivity_33": {"linear": 29.4, "between fields of ±1 MV/cm": 29.6}}}, "monoclinic (P2₁/c)": {"orientation": "It has its long axis (when stress-free) at about 55° to the film's normal, its twofold axis at about 55° to the film's normal and the normal within its acute angle.", "mean_static_permittivity": {"r²SCAN+rVV10": 24.9, "r²SCAN": 25.0, "PBEsol": 24.9, "LDA": 23.9}, "static_permittivity_normal_to_the_film": {"r²SCAN+rVV10": 20.6, "r²SCAN": 20.9, "PBEsol": 21.2, "LDA": 20.3}, "static_permittivity's_principal_values": {"r²SCAN+rVV10": [15.2, 22.0, 37.4], "r²SCAN": [15.4, 22.7, 36.8], "PBEsol": [16.0, 22.8, 36.0], "LDA": [15.5, 21.4, 34.8]}, "mean_optical_permittivity": {"r²SCAN+rVV10": 4.53, "r²SCAN": 4.5, "PBEsol": 4.91, "LDA": 4.93}, "gap_eV": {"r²SCAN+rVV10": 3.98, "r²SCAN": 4.04, "PBEsol": 3.5, "LDA": 3.5, "HSE06": 5.1}, "lattice_constants_A": {"r²SCAN+rVV10": [5.053, 5.166, 5.389], "r²SCAN": [5.063, 5.179, 5.41], "PBEsol": [5.055, 5.165, 5.39], "LDA": [5.015, 5.124, 5.334]}, "what_explains_them_in_r²SCAN+rVV10": {"angles_deg": [85.0, 88.4, 90.5], "volume_per_cation_site_A3": 35.02, "density_g_per_cm3": 9.769, "by_element": {"In": {"coordination": 5.4, "bond_A": 2.141, "bader_charge_e": 1.99, "mean_born_charge_e": 3.49, "shift_against_O_pm_per_MV_per_cm": 0.56}, "Hf": {"coordination": 6.2, "bond_A": 2.112, "bader_charge_e": 2.73, "mean_born_charge_e": 5.17, "shift_against_O_pm_per_MV_per_cm": 0.51}, "O": {"coordination": 3.2, "bond_A": 2.117, "bader_charge_e": -1.36, "mean_born_charge_e": -2.57}}, "mean_stress_in_the_plane_GPa": 2.7, "vacancies'_and_guest_anions'_sites": [{"what": "anion vacancy", "bonded_sites": ["Hf", "Hf", "In"], "nearest_dopant_A": 2.1}], "effective_polar_frequency_per_cm": 269, "ions'_part_of_the_permittivity_33": {"linear": 12.6, "between fields of ±1 MV/cm": 12.6}}}}, "r²SCAN+rVV10_structure_of_the_polar_phase": {"cell_A": [[10.478, -0.001, -0.007], [0.014, 10.055, -0.007], [0.014, -0.001, 10.118]], "fractional_positions": {"In": "0.9893 0.9880 0.0130; 0.7652 0.4970 0.7447", "Hf": "0.9835 0.9909 0.5018; 0.0152 0.7604 0.7516; 0.0169 0.7583 0.2504; 0.9826 0.4913 0.0008; 0.9835 0.4960 0.4941; 0.0260 0.2793 0.7415; 0.0152 0.2576 0.2508; 0.7485 0.9825 0.7423; 0.7659 0.9900 0.2486; 0.7339 0.7589 0.9979; 0.7318 0.7560 0.4952; 0.7661 0.4907 0.2496; 0.7374 0.2586 0.0010; 0.7361 0.2597 0.5026; 0.4826 0.9922 0.0017; 0.4807 0.9910 0.4989; 0.5130 0.7554 0.7497; 0.5159 0.7575 0.2479; 0.4861 0.4873 0.0027; 0.4848 0.4893 0.5005; 0.5184 0.2586 0.7519; 0.5181 0.2573 0.2512; 0.2642 0.9904 0.7531; 0.2660 0.9901 0.2513; 0.2347 0.7565 0.0004; 0.2326 0.7584 0.5020; 0.2716 0.4941 0.7521; 0.2668 0.4908 0.2505; 0.2320 0.2585 0.0021; 0.2354 0.2571 0.4981", "O": "0.8665 0.8825 0.8710; 0.8787 0.8536 0.6248; 0.8667 0.8567 0.3764; 0.8788 0.8453 0.1280; 0.9350 0.5933 0.8248; 0.8166 0.5901 0.5523; 0.9356 0.5873 0.3127; 0.8137 0.5867 0.0651; 0.8834 0.3328 0.8766; 0.8870 0.3598 0.6200; 0.8659 0.3544 0.3737; 0.8830 0.3576 0.1264; 0.8257 0.0965 0.5892; 0.9323 0.0904 0.3257; 0.8175 0.0929 0.0756; 0.6093 0.8954 0.8729; 0.6268 0.8913 0.6205; 0.6144 0.8943 0.3727; 0.6329 0.8950 0.1224; 0.6858 0.6735 0.8153; 0.5651 0.6586 0.5686; 0.6843 0.6616 0.3148; 0.5678 0.6599 0.0671; 0.6172 0.3893 0.8788; 0.6314 0.3906 0.6244; 0.6178 0.3936 0.3760; 0.6332 0.3936 0.1273; 0.6910 0.1548 0.8236; 0.5715 0.1534 0.5754; 0.6833 0.1571 0.3259; 0.5678 0.1591 0.0723; 0.3651 0.8547 0.8752; 0.3799 0.8557 0.6256; 0.3653 0.8539 0.3752; 0.3850 0.8553 0.1248; 0.4371 0.5867 0.8216; 0.3177 0.5896 0.5704; 0.4352 0.5880 0.3183; 0.3181 0.5883 0.0701; 0.3676 0.3528 0.8757; 0.3845 0.3533 0.6262; 0.3675 0.3547 0.3756; 0.3834 0.3528 0.1264; 0.4288 0.0923 0.8217; 0.3162 0.0903 0.5721; 0.4326 0.0902 0.3216; 0.3152 0.0891 0.0705; 0.1164 0.8939 0.8768; 0.1305 0.8970 0.6271; 0.1163 0.8942 0.3780; 0.1397 0.8862 0.1317; 0.1862 0.6636 0.8161; 0.0651 0.6624 0.5710; 0.1833 0.6575 0.3237; 0.0676 0.6581 0.0696; 0.1247 0.4028 0.8738; 0.1360 0.3992 0.6242; 0.1173 0.3928 0.3748; 0.1339 0.3951 0.1252; 0.1638 0.1542 0.8240; 0.0683 0.1612 0.5726; 0.1833 0.1583 0.3225; 0.0690 0.1642 0.0753"}}, "notes_on_the_results": {"doubts": ["In every method the tetragonal cell has distorted with the cell's own period, and only 53% of the Hf and Zr that could have eight bonds keep them. That can halve its permittivity.", "In r²SCAN+rVV10 the monoclinic cell lies 25% of the way from the pure phase to the polar phase, so its permittivity can be far from an undistorted one's."]}, "run_times": ["one phase's search with PET-MAD, and its r²SCAN+rVV10 relaxations in our DFT code, 3 runs (95 atoms): 784 to 1,295 s each on 4 vCPUs (AMD EPYC).", "one phase's search with PET-MAD, and its r²SCAN+rVV10 relaxations in our DFT code, 3 runs (95 atoms): 725 to 2,362 s each on 8 vCPUs (AMD EPYC).", "one phase's r²SCAN+rVV10 relaxations in our DFT code as a clamped film, with starts and steps from PET-MAD, 3 runs (95 atoms): 174 to 775 s each on 8 vCPUs (AMD EPYC, Intel Xeon).", "r²SCAN+rVV10 relaxations and responses to fields and strains, for 3 phases, in our DFT code (95 atoms): 4,110 s on 16 vCPUs (AMD EPYC).", "the phases relaxed again in r²SCAN, in our DFT code, with steps from PET-MAD (95 atoms): 170 s on 8 vCPUs (AMD EPYC).", "r²SCAN relaxations and responses to fields and strains, for 3 phases, in our DFT code (95 atoms): 2,665 s on 16 vCPUs (AMD EPYC).", "the phases relaxed again in PBEsol, in our DFT code, with steps from PET-MAD (95 atoms): 187 s on 8 vCPUs (AMD EPYC).", "PBEsol relaxations and responses to fields and strains, for 3 phases, in our DFT code (95 atoms): 104 s on one H100.", "the phases relaxed again in LDA, in our DFT code, with steps from PET-MAD (95 atoms): 152 s on 8 vCPUs (AMD EPYC).", "LDA relaxations and responses to fields and strains, for 3 phases, in our DFT code (95 atoms): 2,532 s on 16 vCPUs (Intel Xeon).", "HSE06 single points in our DFT code, with a search for lower electronic states (95 atoms): 30 s on one H100."]}